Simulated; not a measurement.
{"formula": "Cs2CuNi3F12", "space_group": "R-3m", "property": "orbital make-up of the electronic states", "method": {"name": "r²SCAN+U (U = 3 eV on Cu and 2.4 eV on Ni), with Löwdin's projections of the states", "program": "our DFT code", "known_error": "In our tests on eleven compounds of Cr to Ni, VASP's U, which acts on other orbitals than our DFT code's, gave the d states 1 to 9 points more of the valence edge, in one made the lowest empty state another band's, and moved the d states' centre up by up to 0.4 eV and the anion's p down by up to 0.6 in the five where those were compared, while another choice of orbitals often changes a share by 10 to 60% of itself."}, "notes": ["Our DFT code projects the states on free atoms' orbitals, made orthogonal by Löwdin's method, and our own script averages over energy, so counts and shares are approximate.", "A shell's centre is the mean energy of the middle 80% of its filled states, over all its element's atoms, and its marks are the means around their 10% and 90% points. Its count includes its share of the bonds, so a formally empty shell has one too.", "What a shell has below the lowest energy that is counted, as in the 2s bands of N, O and F, is left out, so its count can be short.", "Energies are from the Fermi level, and states are counted down to −12 eV, or −17 for Cs 5p. A shell may have gaps between its marks, so its centre is a mean and needn't be a level. Weight in a distant band can pull a mark far out, and the centre too.", "The U lowers the filled states of the shell that it acts on and raises the empty ones, so these figures depend on its size.", "Densities of states are of both spins, and are converged to about 5%, except beside narrow peaks and in dips. Those at the Fermi level are averaged over about 0.1 eV, so beside a steep edge they take in its tail.", "The empty d shell of Cs isn't projected on, though those of Ca, Sr and Ba are. So the other atoms' figures take in part of that weight, and can read up to about a fifth higher than they would beside one of those three.", "The rest of the states lies in shells that aren't named, such as most elements' outer s, or in no orbital, as between the atoms. Most metals' empty p shells aren't projected on, so their neighbours' counts and shares take in part of that weight.", "These states are calculated without spin–orbit coupling, which would split Cs 5p.", "The remaining notes are on the crystal's structure and ground state.", "r²SCAN+U can choose the wrong magnetic order, or give one to a crystal that really has none."], "caution": "The crystal's structure or ground state is in some doubt; see the notes after the results.", "values": {"filled_shells": {"Cs 5p": {"electrons_per_atom": 6.0, "centre_eV": -5.7, "lower_mark_eV": -6.1, "upper_mark_eV": -4.6}, "Cu 3d": {"electrons_per_atom": 8.7, "centre_eV": -5.42, "lower_mark_eV": -7.4, "upper_mark_eV": -2.4}, "Ni 3d": {"electrons_per_atom": 8.0, "centre_eV": -2.41, "lower_mark_eV": -5.3, "upper_mark_eV": -0.8}, "F 2p": {"electrons_per_atom": 5.7, "centre_eV": -3.18, "lower_mark_eV": -5.5, "upper_mark_eV": -1.4}}, "states_at_the_fermi_level_per_eV_per_atom": 0.027, "mean_states_per_eV_per_atom_in_ranges_from_the_fermi_level": {"−1.5 to 0 eV": 0.64, "−0.3 to 0 eV": 0.083, "0 to 0.3 eV": 0.079, "0 to 1.5 eV": 0.11}, "shares_at_the_fermi_level_percent": {"F 2p": 51, "Ni 3d": 45, "Cu 3d": 1, "the rest": 2}, "states_at_the_fermi_level_per_eV_per_atom_of_its_element": {"Cu 3d": 0.004, "Ni 3d": 0.072, "F 2p": 0.021}}, "structure": {"cell": {"a": 7.138, "c": 17.896}, "sites": [["Cs", "6c", 0, 0, 0.3748], ["Cu", "3a", 0, 0, 0], ["Ni", "9d", 0.5, 0, 0.5], ["F", "18h", 0.1267, 0.8733, 0.9406], ["F", "18h", 0.1286, 0.8714, 0.1903]], "relaxed_in": "r²SCAN+U (U = 3 eV on Cu and 2.4 eV on Ni)", "starting_structure": "a calculated one from the Alexandria database"}, "ground_state": {"method": "r²SCAN+U", "program": "our DFT code", "energy_above_hull_meV_per_atom": 0, "magnetic_order": "ferrimagnetic"}, "notes_on_the_results": {"notes": ["Within 1.5 eV of the Fermi level the density of states, per eV and atom and averaged over about 0.1 eV, is highest (1.59) at −1.00 eV. It stays above half of that from −1.23 to −0.78 eV. Unaveraged, it is under 0.002, as in a gap or a very light band, from about +0.82 to +1.12 eV.", "The remaining notes are on the crystal's structure and ground state.", "The electrons with a U may settle in several states, and this is the lowest that a search found in this cell.", "The crystal comes out as a metal with its U, which suits insulators: a U favours moments, and an order of charges or orbitals that would open a gap can be missed."]}, "run_times": {"this_property": ["Our DFT code, r²SCAN+U single point with density of states (18 atoms, 5×5×5 k-mesh, 11×11×11 k-mesh for the density of states, spin-polarised): 83 s on 16 vCPUs (Intel Xeon)."]}}